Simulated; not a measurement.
{"formula": "BaV4F12", "space_group": "I4/mmm", "property": "electric field gradients and quadrupole couplings", "method": {"name": "r²SCAN+U (U = 1 eV on V)", "program": "dft", "known_error": "In our tests on 74 crystals, none a known magnet or with a U, 83 quadrupole couplings lay typically 10% from the measured ones, but small ones can be far off, and in four salts with nearly degenerate d orbitals Fe's Mössbauer splittings were mostly 1.6 to 3 times too large."}, "notes": ["The gradients are for atoms at rest. Vzz is the tensor's principal value of largest size. A coupling is the size of eQVzz/h, for the isotope's tabulated quadrupole moment Q (Stone, IAEA, INDC(NDS)-0833, 2021). A site's number counts its element's sites in the structure's order.", "The gradients are those of the magnetic state, whose order, uneven filling of the orbitals or slight distortion can give a site a gradient or an asymmetry that the structure's symmetry forbids. Where it makes a site's atoms differ, the largest is given. An NQR line leaves out the hyperfine field of that order, which would split it.", "The remaining notes are on the crystal's structure and ground state.", "r²SCAN+U can choose the wrong magnetic order, or give one to a crystal that really has none.", "With a U, an order of the d orbitals can distort a crystal far more than it really does."], "caution": "Some of these results are doubtful; see the notes after them.", "structure": {"cell": {"a": 8.061, "c": 7.958}, "sites": [["Ba", "2a", 0, 0, 0], ["V", "8f", 0.25, 0.25, 0.25], ["F", "8h", 0.2441, 0.2441, 0], ["F", "16n", 0, 0.2418, 0.2405]], "relaxed_in": "r²SCAN+U (U = 1 eV on V)", "starting_structure": "a calculated one from the Alexandria database"}, "values": {"sites": {"Ba": {"Vzz_1e21_V_per_m2": -2.49, "asymmetry": 0.0, "isotope": "137Ba", "quadrupole_coupling_size_MHz": 14.2, "highest_NQR_line_MHz": 7.11}, "V": {"Vzz_1e21_V_per_m2": -4.39, "asymmetry": 0.02, "Vzz_axis": "at 84° to its shortest bond (to F)", "isotope": "51V", "quadrupole_coupling_size_MHz": 5.52, "highest_NQR_line_MHz": 1.18}, "F1": {"Vzz_1e21_V_per_m2": 8.6, "asymmetry": 0.23}, "F2": {"Vzz_1e21_V_per_m2": 9.46, "asymmetry": 0.25}}}, "ground_state": {"method": "r²SCAN+U", "program": "dft", "energy_above_hull_meV_per_atom": 35, "magnetic_order": "antiferromagnetic"}, "notes_on_the_results": {"notes": ["Among the atoms of V, Vzz lies along 4 different directions.", "By Löwdin's projections, V's d orbitals hold 3.23 electrons, and dxy + dx²−y² − (dxz + dyz)/2 − dz² is −0.27, with z along the axis of Vzz. These counts move charge from anions to cations, so they compare only between sites with like neighbours, and to about 0.03 electron. A positive imbalance makes Vzz more positive, but uneven p orbitals, which aren't counted, often outweigh it.", "At Ba, F1 and F2, a coarser mesh of k-points may change the gradient by up to a quarter, or by 0.04 × 10²¹ V/m² where it is small.", "The remaining notes are on the crystal's structure and ground state.", "The crystal's relaxation began in space group Fmmm with 17 atoms in the primitive cell, and ended within 0.03 Å of the higher symmetry of space group I4/mmm.", "The electrons with a U may settle in several states, and this is the lowest that a search found in this cell.", "The crystal comes out as a metal with its U, which suits insulators: a U favours moments, and an order of charges or orbitals that would open a gap can be missed."]}, "run_times": {"this_property": ["r²SCAN+U single point with electric field gradients, 2 runs (17 atoms, spin-polarised): 50 s (7×7×7 k-mesh) and 1.7 min (9×9×9 k-mesh) on 16 vCPUs (AMD EPYC).", "r²SCAN+U single point (17 atoms, 864 k-points, spin-polarised): 2.2 min on 16 vCPUs (AMD EPYC).", "Together these used 77 vCPU-minutes."]}}